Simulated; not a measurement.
{"formula": "LaMnSbO6", "space_group": "P312", "property": "relaxed structure and formation energy", "method": {"name": "r²SCAN+U (U = 1.7 eV on Mn)", "program": "dft", "known_error": "On oxides and halides with a U in our tests, it missed measured formation enthalpies by 0.03 eV per atom and volumes by 1% on average. Its competing phases and elements may have used one too. Put on one zero, their energies agreed within 0.13 meV per atom in nine of ten, but about one magnetic run in fifty ended in another state."}, "notes": ["A learned potential took the relaxation's first steps, and DFT finished it. No distortion of lower symmetry was looked for, except any that an order of spins or orbitals brings, so the crystal may be unstable against one.", "The values with spin–orbit coupling rest on a further run, with no atom moved and the spins started along c. All the others leave it out.", "The hull is built from a list of measured and predicted phases of these elements, in the same method. Most of those were relaxed by a learned potential and then loosely by DFT, which in a few left the potential's cell as it was.", "The energies of the metals with a U, and of O₂, F₂ and Cl₂, each have a shift that is fitted to measured formation enthalpies.", "Our list of phases has no other structure of this formula, so none was compared.", "Its gap is called direct or indirect in the zone of the magnetic cell, which is twice as large as the crystal's primitive cell and folds its bands.", "In our tests on oxides, the gap in r²SCAN with a U missed measured ones by 0.5 eV on average, and was about as often too wide as too narrow.", "r²SCAN+U can choose the wrong magnetic order, or give one to a crystal that really has none."], "values": {"formation_energy_eV_per_atom": -2.442, "energy_above_hull_meV_per_atom": 0, "band_gap_eV": 3.01, "gap_is_direct": false, "least_direct_gap_eV": 3.07, "density_g_per_cm3": 5.74, "volume_Å3_per_atom": 13.23, "magnetic_order": "antiferromagnetic", "kind_of_order_is_decided_in_this_method": true, "net_moment_μB_per_formula_unit": 0.0, "formation_energy_with_spin_orbit_eV_per_atom": -2.438, "band_gap_with_spin_orbit_eV": 3.0, "dimensions_of_bonding": 3, "is_polar": false, "nearest_neighbours_Å": {"Mn–O": 1.91, "Sb–O": 1.98, "La–O": 2.45}, "neighbours": {"La": "6 O at 2.45 Å [LaO₆ octahedron, angles 85 to 96°]", "Mn": "6 O at 1.91 Å [MnO₆ octahedron, angles 83 to 96°]", "Sb": "6 O at 1.98 Å [SbO₆ octahedron, angles 79 to 96°]", "O": "1 Mn at 1.91 Å, 1 Sb at 1.98 Å (Mn–O–Sb 99°) and 1 La at 2.45 Å"}, "shortest_distances_of_other_pairs_Å": {"Mn–Sb": 2.96, "La–Mn": 3.95, "La–Sb": 3.95}, "lowest_mixture_of_other_formulas": [{"formula": "LaSbO4", "space_group": "P2_1/c", "share_of_atoms": 0.667, "formation_energy_eV_per_atom": -2.679, "structure_is_from": "the Materials Project"}, {"formula": "MnO2", "space_group": "P4_2/mnm", "share_of_atoms": 0.333, "formation_energy_eV_per_atom": -1.836, "structure_is_from": "the Materials Project"}], "energy_above_that_mixture_meV_per_atom": -44}, "structure": {"cell": {"a": 5.13, "c": 5.225}, "sites": [["La", "1a", 0, 0, 0], ["Mn", "1d", "1/3", "2/3", 0.5], ["Sb", "1f", "2/3", "1/3", 0.5], ["O", "6l", 0.0107, 0.379, 0.2926]], "relaxed_in": "r²SCAN+U (U = 1.7 eV on Mn)", "before_relaxation": {"source": "a calculated one, made by putting other elements into a structure from the Materials Project or the Crystallography Open Database and relaxing it with the learned potential PET-OMat", "space_group": "P312", "cell": {"a": 5.192, "c": 5.245}, "sites": [["La", "1a", 0, 0, 0], ["Mn", "1d", "1/3", "2/3", 0.5], ["Sb", "1f", "2/3", "1/3", 0.5], ["O", "6l", 0.0105, 0.3771, 0.2903]]}}, "notes_on_the_results": {"notes": ["Through its 6 O, La shares corners with 6 Mn and 6 Sb. Through its 6 O, Mn shares edges with 3 Sb, and corners with 6 La. Through its 6 O, Sb shares edges with 3 Mn, and corners with 6 La.", "The formation energy is relative to double hcp La, Mn's fitted energy, rhombohedral Sb and O₂'s fitted energy.", "The relaxed crystal is itself among the listed phases, one from our own calculations.", "Occupations of the d shells' natural orbitals, out of 1 for each spin, with U = 1.7 eV on Mn: Mn, majority 0.99 × 3, 0.48 × 2 and minority 0.32 × 2, 0.12 × 2, 0.11."]}, "run_times": {"relaxation_and_ground_state": ["r²SCAN+U single point, 9 runs (spin-polarised): from 6 s (18 atoms, 32 k-points, light settings) to 42 s (18 atoms, 256 k-points) on 4 vCPUs, summing to 2.7 min.", "r²SCAN+U relaxation (9 atoms, 96 k-points, spin-polarised, 6 steps): 12 s on 4 vCPUs (AMD EPYC 9R45).", "r²SCAN+U single point (9 atoms, 4×4×4 k-mesh, light settings): 6 s on 4 vCPUs (Intel Xeon 6975P-C).", "r²SCAN+U single point with band energies, 2 runs (18 atoms, spin-polarised): 27 s (30 k-points, bands at 13 k-points) and 2.3 min (256 k-points, bands at 78 k-points) on 4 vCPUs (Intel Xeon Platinum 8488C).", "r²SCAN+U single point with band energies (18 atoms, 256 k-points, bands at 48 k-points, spin-polarised): 20 s on 16 vCPUs (AMD EPYC 9R45).", "r²SCAN+U single point with band energies (18 atoms, 256 k-points, bands at 42 k-points, spin-polarised): 4 s on one H100 GPU.", "r²SCAN+U+SOC single point with band energies (18 atoms, 30 k-points, bands at 13 k-points): 74 s on 16 vCPUs (Intel Xeon).", "Together these used 48 vCPU-minutes and 4 s of an H100."]}}